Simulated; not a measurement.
{"formula": "MgPdPt2O6", "space_group": "Cmmm", "property": "point defect", "of": {"defect": "Fe on Mg's site"}, "method": {"name": "HSE06 supercell at one k-point, with the atoms held where r²SCAN left them after a search in PBEsol, and corrected for its size", "program": "VASP 6.6.1, with our DFT code for the band gap and the permittivities, and pydefect 0.10.1 for the correction", "known_error": "Twelve levels of V to Ni in five semiconductors, none an oxide or halide, lay 0.2 eV too near the valence band on average and up to 0.75."}, "notes": ["Charges from +2 to −2 were calculated, in a supercell of 80 atoms whose images lie 9.5 Å apart. There, at one mean-value k-point, away from Γ, VASP relaxed 25 defect structures with PBEsol, and then, with r²SCAN, the best at each charge that the defect held. A relaxation stops, often at its first step in the second functional, once it is predicted to gain under 4 meV more in the first or 8 meV in the second, and that gain is counted. One that runs out of steps may have up to 50 meV left. The size correction (after Kumagai and Oba) uses a static permittivity of 11.5 to 13.6 by axis.", "Where Fe has a partly filled d or f shell, its levels are less sure, since its structures and spins come from semilocal functionals, and a hybrid too can misplace such a shell.", "An electron that might trap itself beside it wasn't sought. Only the nearest neighbours are listed, so longer bonds may be left out."], "caution": "The crystal's structure or ground state is in some doubt; see the notes after the results.", "structure": {"cell": {"a": 7.079, "b": 9.92, "c": 3.17}, "sites": [["Mg", "2a", 0, 0, 0], ["Pd", "2b", 0.5, 0, 0], ["Pt", "4f", 0.25, 0.25, 0.5], ["O", "4j", 0, 0.1482, 0.5], ["O", "8p", 0.2125, 0.3723, 0]], "relaxed_in": "r²SCAN", "starting_structure": "a calculated one from the Open Quantum Materials Database"}, "values": {"host_band_gap_eV": 2.17, "stable_charges": [1, 0], "transition_levels": [{"charges": "+1/0", "above_valence_band_eV": 0.52, "below_conduction_band_eV": 1.65}]}, "ground_state": {"method": "r²SCAN", "program": "our DFT code", "energy_above_hull_meV_per_atom": 0, "magnetic_order": "none"}, "notes_on_the_results": {"notes": ["VASP then ran HSE06 on three of the defect's structures and on the perfect cell, with the atoms held. Those are the states that were stable in r²SCAN or might become so, with any other spin that lay lowest in PBEsol but that neither of the two could hold, and the hybrid hasn't tested any other charge. The valence-band top is the perfect cell's highest level, moved by r²SCAN's step from its k-point to the true top, and the gap of 2.2 eV is HSE06's by our DFT code. These values leave out spin–orbit coupling, which hardly changes the ground state's gap.", "As the Fermi level rises through the gap, the defect's charge goes from +1 to 0. (+1/0) lies 0.52 eV above the valence-band top and 1.65 eV below the conduction-band bottom. No negative state was found to be stable in the gap.", "Counting from the valence-band top, the study from r²SCAN's energies, in the same gap, has (+1/0) at 0.86 eV.", "At a charge of 0, with four unpaired electrons and 95% of the atoms' spin on one Fe, it has 8 O at 2.13 to 2.40 Å, where Mg had 8 O at 2.16 to 2.40 Å. At a charge of +1, with five unpaired electrons and 87% of the atoms' spin on one Fe, it has 8 O at 2.10 to 2.38 Å, where Mg had 8 O at 2.16 to 2.40 Å.", "In HSE06 some of the charge is in a band at a charge of +2, so that state is left out.", "The remaining notes are on the crystal's structure and ground state.", "In our tests on compounds of Rh, Ir, Pd, Pt or Au with oxygen or a halogen, so narrow a gap in r²SCAN was typically 45 to 65% narrower than HSE06's, which may itself be too wide."]}, "run_times": {"this_property": ["Our DFT code, r²SCAN single point (10 atoms, 105 k-points): 7 s on 4 vCPUs (AMD EPYC).", "Our DFT code, HSE06 single point with band energies (10 atoms, 150 k-points, bands at 5 k-points): 94 s on 16 vCPUs (AMD EPYC).", "Our DFT code, r²SCAN single point with band energies (10 atoms, 150 k-points, bands at 4 k-points): 8 s on 4 vCPUs (AMD EPYC).", "Our DFT code, r²SCAN DFPT Γ-point phonons, permittivity and Born charges with their ground state (10 atoms, 240 k-points, further k-points of its own for the field's response): 43 s on 16 vCPUs (AMD EPYC).", "pydefect, finite-size charge corrections, 28 runs: 2 to 3 s each on 4 vCPUs, summing to 62 s.", "Its runs, timed or not, include those on the perfect crystal, and the semilocal search for the defect's structures."]}}